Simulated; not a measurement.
{"material": "amorphous Ti₆₉Ge₂₁Hf₁₀ oxide", "family": "optical oxide films and glasses", "design": {"base": "Ti", "second": "Hf", "second_percent": 10, "third": "Ge", "third_percent": 21, "fourth": null, "fourth_percent": 0}, "nominal_atomic_percent": {"Ge": 7.0, "Hf": 3.33, "O": 66.67, "Ti": 23.0}, "method": "One cell of this glass, which learned potentials quenched from the melt and DFT then relaxed. One cell's values scatter about the glass's. Springs kept the hot anions from pairing. So fast a quench leaves more disorder than a real glass has, and the composition may really crystallise or unmix. VASP then calculated the cells in r²SCAN+rVV10 at one k-point, without spin. A cell counts as relaxed if no force is over 0.15 eV/Å. A learned potential proposes how the ions follow a strain or a field, and directions in which it slides are pinned. That can leave one cell's modulus a fifth too high. The moduli are Voigt's averages, an upper bound. Neighbours are counted within 1.32 times the cation's usual distance to its three nearest anions, and their means are over the cations. The mean bond length averages each kind of bond's median. The formation energy is from the elements' crystals and molecules, whose runs had their own cutoff and k-meshes, with no correction. The electrons' responses are plain r²SCAN's. The spectrum is of independent electrons on a finer mesh, with the empty bands raised by HSE06's shift. Tauc's line is fitted where α is 30,000 to 200,000 per cm, and no gap is given where it ends well below the cells' lowest transitions. The index is at 633 nm, from ε∞ in a finite field, with that spectrum's dispersion.", "check_against_measurements": {"summary": "Against measurements on dense films and bulk glasses of oxides and oxynitrides, this method's mean error, and its root-mean-square error in a change, were: density 1% low and 5% (45 cases); Young's modulus 18% low and 21% (29 cases); index 1% high and 3% (34 cases); dielectric constant κ 3% low and 37% (76 cases); Tauc gap 13% low and 23% (31 cases, and 1 with no value). Over amorphous materials of all sorts, they were 1% high and 2% for 50 bond lengths, and 1% high and 13% for 53 coordination numbers. No formation energy or thermal conductivity was compared.", "properties": {"density": {"bar": "met", "least_change_taken_as_resolved": "12%"}, "Young's modulus": {"bar": "missed, with an error in a change of 21% (23% among films), against a bar of 11% and 64% for predicting no change", "least_change_taken_as_resolved": "26%"}, "refractive index": {"bar": "missed, with an error in a change of 4.1% among films, against a bar of 3.5% and 19% for predicting no change", "least_change_taken_as_resolved": "7%"}, "dielectric constant κ": {"bar": "missed, with an error in a change of 37% (45% among films), against a bar of 15% and 90% for predicting no change", "least_change_taken_as_resolved": "57%"}, "Tauc gap": {"bar": "missed, with an error in a change of 23%, against a bar of 9% and 39% for predicting no change", "least_change_taken_as_resolved": "26%"}, "mean bond length": {"bar": "missed, with an error in a change of 2.7% among films, against a bar of 2% and 22% for predicting no change", "least_change_taken_as_resolved": "4%"}, "mean coordination number": {"bar": "missed, with an error in a change of 13% (15% among films), against a bar of 10% and 69% for predicting no change", "least_change_taken_as_resolved": "17%"}}}, "atoms_in_the_cell": {"Ge": 7, "Hf": 3, "O": 66, "Ti": 23}, "density_g_per_cm3": 4.444, "youngs_modulus_gpa": 111.747, "mean_coordination": 5.364, "mean_bond_length_angstrom": 1.926, "formation_energy_ev_per_atom": -2.984, "static_dielectric_constant": 23.036, "refractive_index": 2.197, "tauc_gap_ev": 4.188, "bulk_modulus_gpa": 96.686, "shear_modulus_gpa": 42.737, "electronic_dielectric_constant": 4.586, "hse06_gap_between_levels_at_gamma_ev": 4.187, "failures": [], "structure_from_the_learned_potential": {"cubic_cell_side_angstrom": 10.608, "positions_angstrom": {"Ge": [[4.997, 6.415, 4.932], [1.796, 3.607, 3.158], [4.945, 5.523, 0.156], [5.241, 9.538, 4.49], [7.23, 3.195, 10.555], [3.429, 9.702, 1.731], [3.999, 0.521, 9.323]], "Hf": [[0.413, 0.49, 3.045], [3.871, 8.393, 7.561], [10.561, 1.069, 6.499]], "O": [[0.239, 2.592, 2.954], [5.496, 0.866, 8.429], [9.233, 5.104, 3.963], [9.298, 5.721, 1.673], [5.994, 4.279, 0.722], [0.848, 6.39, 10.358], [5.457, 8.894, 8.789], [2.505, 3.112, 1.586], [1.3, 0.789, 4.871], [1.084, 6.912, 4.284], [9.453, 7.451, 5.391], [8.202, 3.176, 1.576], [0.937, 6.692, 6.742], [8.726, 2.109, 9.861], [4.325, 10.499, 0.363], [7.789, 2.995, 4.473], [1.21, 5.222, 2.477], [3.067, 10.063, 8.343], [4.033, 2.479, 6.896], [8.395, 4.575, 9.838], [6.778, 1.166, 2.851], [6.116, 4.074, 6.289], [2.822, 7.163, 8.695], [10.598, 3.911, 0.523], [2.175, 0.047, 2.392], [4.719, 7.917, 4.102], [9.6, 7.562, 8.38], [2.806, 8.153, 1.418], [7.222, 9.43, 0.897], [9.379, 2.653, 6.955], [9.941, 9.412, 10.217], [2.31, 4.358, 9.538], [1.73, 1.921, 6.84], [0.811, 1.238, 0.399], [4.244, 0.341, 4.891], [0.69, 2.75, 8.812], [8.16, 9.444, 6.648], [6.764, 1.154, 6.302], [2.418, 4.748, 7.139], [2.678, 8.58, 5.916], [5.059, 6.593, 6.7], [4.821, 5.278, 9.015], [0.037, 9.273, 4.043], [3.184, 2.052, 9.536], [7.718, 9.709, 8.982], [8.158, 5.39, 6.71], [9.491, 0.023, 1.721], [9.244, 0.589, 4.733], [8.574, 8.088, 3.114], [3.396, 5.647, 0.948], [3.565, 5.495, 4.587], [0.087, 7.761, 1.823], [3.098, 2.738, 4.041], [0.041, 9.559, 6.654], [4.927, 9.911, 2.637], [7.004, 6.769, 8.678], [1.134, 4.151, 4.821], [10.341, 5.143, 8.384], [10.13, 0.486, 8.452], [7.024, 9.801, 4.374], [6.382, 1.624, 0.252], [5.407, 9.231, 6.332], [5.606, 7.143, 0.393], [6.587, 3.398, 8.686], [6.463, 5.786, 4.239], [8.481, 7.391, 0.098]], "Ti": [[8.787, 9.148, 4.801], [2.553, 3.088, 8.018], [6.188, 5.409, 7.851], [9.622, 3.318, 8.616], [9.556, 5.849, 10.465], [9.966, 6.812, 3.349], [9.587, 3.943, 2.227], [9.658, 6.415, 7.067], [5.87, 2.51, 7.241], [7.676, 4.707, 5.028], [1.961, 5.542, 5.431], [1.537, 2.986, 0.11], [9.166, 8.737, 1.274], [9.396, 9.387, 8.244], [1.889, 6.566, 1.311], [3.004, 1.553, 5.34], [9.868, 0.667, 10.441], [7.496, 1.243, 4.5], [0.975, 8.378, 5.503], [6.543, 10.068, 7.553], [6.744, 8.079, 9.986], [6.207, 0.279, 1.395], [1.666, 5.838, 8.623]]}}, "structure_relaxed_by_dft": {"cubic_cell_side_angstrom": 10.615, "positions_angstrom": {"Ge": [[5.005, 6.423, 4.91], [1.79, 3.627, 3.171], [4.937, 5.527, 0.137], [5.25, 9.56, 4.489], [7.222, 3.195, 10.552], [3.441, 9.712, 1.726], [4.006, 0.513, 9.323]], "Hf": [[0.417, 0.504, 3.032], [3.911, 8.366, 7.568], [10.562, 1.069, 6.48]], "O": [[0.225, 2.602, 2.978], [5.503, 0.857, 8.413], [9.24, 5.138, 4.04], [9.255, 5.697, 1.752], [5.985, 4.277, 0.711], [0.837, 6.372, 10.355], [5.507, 8.872, 8.77], [2.491, 3.118, 1.599], [1.294, 0.828, 4.859], [1.064, 6.921, 4.304], [9.461, 7.496, 5.397], [8.181, 3.17, 1.58], [0.924, 6.701, 6.759], [8.724, 2.121, 9.864], [4.348, 10.486, 0.351], [7.907, 2.997, 4.388], [1.234, 5.261, 2.499], [3.097, 10.031, 8.346], [4.029, 2.509, 6.909], [8.411, 4.575, 9.861], [6.784, 1.177, 2.84], [6.142, 4.035, 6.255], [2.838, 7.139, 8.693], [10.575, 3.947, 0.6], [2.179, 0.042, 2.391], [4.745, 7.929, 4.083], [9.564, 7.579, 8.341], [2.796, 8.171, 1.392], [7.242, 9.436, 0.886], [9.401, 2.672, 6.93], [9.961, 9.435, 10.211], [2.3, 4.344, 9.545], [1.732, 1.875, 6.885], [0.784, 1.263, 0.446], [4.219, 0.341, 4.909], [0.656, 2.768, 8.855], [8.206, 9.524, 6.642], [6.779, 1.174, 6.277], [2.386, 4.737, 7.153], [2.705, 8.505, 5.923], [5.092, 6.59, 6.686], [4.822, 5.264, 8.998], [0.055, 9.295, 4.049], [3.171, 2.036, 9.541], [7.738, 9.707, 8.985], [8.128, 5.415, 6.706], [9.497, 0.01, 1.726], [9.26, 0.595, 4.714], [8.605, 8.112, 3.109], [3.381, 5.648, 0.922], [3.553, 5.512, 4.602], [0.076, 7.735, 1.81], [3.099, 2.768, 4.071], [0.099, 9.585, 6.683], [4.935, 9.944, 2.642], [7.004, 6.721, 8.707], [1.115, 4.162, 4.842], [10.335, 5.144, 8.364], [10.107, 0.522, 8.447], [7.04, 9.822, 4.365], [6.374, 1.617, 0.229], [5.426, 9.245, 6.328], [5.613, 7.146, 0.38], [6.614, 3.399, 8.668], [6.468, 5.761, 4.223], [8.511, 7.374, 0.107]], "Ti": [[8.799, 9.171, 4.778], [2.54, 3.076, 8.04], [6.194, 5.392, 7.84], [9.603, 3.325, 8.6], [9.58, 5.794, 10.558], [9.979, 6.809, 3.371], [9.516, 3.92, 2.337], [9.648, 6.408, 7.069], [5.865, 2.491, 7.242], [7.658, 4.676, 5.043], [1.949, 5.552, 5.451], [1.491, 3.03, 0.137], [9.169, 8.739, 1.265], [9.426, 9.416, 8.252], [1.886, 6.578, 1.308], [2.995, 1.57, 5.358], [9.865, 0.683, 10.451], [7.51, 1.259, 4.481], [0.986, 8.394, 5.517], [6.574, 10.072, 7.549], [6.777, 8.06, 9.985], [6.219, 0.278, 1.383], [1.65, 5.843, 8.62]]}}, "run_times": ["melt and quench on the learned potential PET-MAD-S 1.6 (with VASP's single points, to correct its pressure), 6 runs (99 to 102 atoms): 3,142 to 4,383 s each on 4 vCPUs (Intel Xeon).", "r²SCAN+rVV10 relaxation in VASP, 6 runs (99 to 102 atoms): 498 to 2,288 s each on 16 vCPUs (AMD EPYC, Intel Xeon).", "r²SCAN response to a field in VASP, 4 runs (99 to 102 atoms): 1,381 to 3,530 s each on 16 vCPUs (AMD EPYC, Intel Xeon).", "r²SCAN+rVV10 force constants in VASP, 4 runs (99 to 102 atoms): 928 to 1,408 s each on 16 vCPUs (AMD EPYC, Intel Xeon).", "r²SCAN+rVV10 elastic constants in VASP, 6 runs (99 to 102 atoms): 1,984 to 3,178 s each on 16 vCPUs (AMD EPYC, Intel Xeon).", "HSE06 levels in VASP, 4 runs (99 to 102 atoms): 222 to 483 s each on 16 vCPUs (AMD EPYC, Intel Xeon).", "r²SCAN optical spectrum in VASP, 4 runs (99 to 102 atoms): 877 to 1,246 s each on 16 vCPUs (AMD EPYC)."]}